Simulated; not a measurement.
{"formula": "Ca2Ge3O8", "space_group": "C2/m", "property": "point defect", "of": {"defect": "Yb on Ca's site"}, "method": {"name": "r²SCAN supercell at one k-point, searched from several starting structures in PBEsol, corrected for its size, and set against HSE06's band edges", "program": "VASP 6.6.1, with our DFT code for the band edges and the permittivity, and pydefect 0.10.1 for the correction", "known_error": "Levels of a 4f shell weren't checked against measurement, but in r²SCAN Eu's lay 1.1 and 2.9 eV nearer the valence band, in two crystals, than an empirical model of spectra puts them; formation energies were 0.5 eV off for Schottky and Frenkel pairs, nearly all in halides, and a like calculation of neutral oxygen vacancies was 0.8 eV off."}, "notes": ["Charges from +2 to −2 were calculated, in a supercell of 78 atoms whose images lie 9.8 Å apart. There, at one mean-value k-point, away from Γ, VASP relaxed 17 defect structures with PBEsol, and then, with r²SCAN, the best at each charge that the defect held. A relaxation stops, often at its first step in the second functional, once it is predicted to gain under 4 meV more in the first or 8 meV in the second, and that gain is counted. One that runs out of steps may have up to 50 meV left. The size correction (after Kumagai and Oba) uses a static permittivity of 8.2 to 12.4 by axis.", "An electron that might trap itself beside it wasn't sought. Only the nearest neighbours are listed, so longer bonds may be left out.", "The remaining notes are on the crystal's structure and ground state.", "The gap in r²SCAN is typically 20 to 30% too narrow, by our tests."], "caution": "Some of these results are doubtful; see the notes after them.", "structure": {"cell": {"a": 11.143, "b": 5.88, "c": 4.92, "beta": 110.17}, "sites": [["Ca", "4i", 0.2771, 0, 0.8354], ["Ge", "2a", 0, 0, 0], ["Ge", "4h", 0, 0.2642, 0.5], ["O", "4i", 0.0972, 0, 0.4031], ["O", "4i", 0.3948, 0, 0.5387], ["O", "8j", 0.0983, 0.2205, 0.8899]], "relaxed_in": "r²SCAN", "starting_structure": "a calculated one from the Open Quantum Materials Database"}, "values": {"stable_charges": null, "transition_levels": null, "formation_energy_with_fermi_level_at_valence_band_top_eV": null, "formation_energy_with_fermi_level_in_mid_gap_eV": null}, "ground_state": {"method": "r²SCAN", "program": "our DFT code", "energy_above_hull_meV_per_atom": 18, "magnetic_order": "none"}, "notes_on_the_results": {"notes": ["The band edges are HSE06's, by our DFT code, 5.1 eV apart. Aligned by the mean electrostatic potential, HSE06's valence-band top lies 0.85 eV below r²SCAN's, and its conduction-band bottom 0.35 eV above r²SCAN's, whose gap is 3.87 eV with the supercell's settings. Unless it is said below, a deep level stays put while those edges move, so its depth changes by that edge's shift.", "The defect's levels aren't settled, since at a charge of +2 and +1 a run didn't finish or didn't settle.", "The study goes on without counting those runs of the defect, so none of the numbers below is settled. As the Fermi level rises through the gap, the defect's charge goes from +1 to 0. (+1/0) lies 3.66 eV above the valence-band top and 1.40 eV below the conduction-band bottom.", "At a charge of 0, it has 6 O at 2.25 to 2.45 Å, where Ca had 6 O at 2.27 to 2.47 Å. At a charge of +1, with one unpaired electron and 96% of the atoms' spin on one Yb, it has 6 O at 2.17 to 2.37 Å, where Ca had 6 O at 2.27 to 2.47 Å.", "Formation energy, not settled: −0.32 eV with the Fermi level in mid-gap (−2.85 eV at the valence-band top and 0.81 eV at the conduction-band bottom), under the conditions of growth that favour the defect most, with chemical potentials, counted from the elements at 0 K, of −4.90 eV for Yb and −4.28 eV for Ca, in equilibrium with elemental Ge, solid CaGe₂O₅ from the Materials Project, solid CaGeO₃ from the Materials Project and solid Yb₂Ge₂O₇ from the Materials Project. Where the energy is below zero, the defect would form until it had moved the Fermi level. These energies put the crystal 18 meV per atom above its competing phases of other formulas, which is within the functional's error, so it is taken as level with them, which narrows the chemical potentials' range or fixes them.", "At a charge of 0 the defect can capture a hole from the valence-band top, which frees 3.66 eV. Its luminescence isn't settled, since its levels aren't, so these numbers are only for information. The atoms then move, by 1.2 amu^½ Å in mass-weighted distance, and give 0.61 eV to phonons, so the emission peaks at 3.05 eV. Of that relaxation, 0.36 eV is the correction for the cell's size, mostly for the ions' polarisation beyond it. The motion and its forces are only those within the cell. By the forces that set off that motion, the phonons' mean energy is 70 meV, and so the Huang–Rhys factor is 8.7. That makes the band 0.48 eV wide at half its height in the cold, and 0.52 eV at 300 K. The two states' parabolas cross 3.8 eV up, which is the classical barrier to capture without light. Any error in HSE06's gap passes into these energies.", "At a charge of +2, +1 and 0 at least one starting structure didn't settle, or rearranged the whole cell, and is left out. Where Yb has a partly filled d or f shell, its levels are less sure, since r²SCAN misplaces such a shell. Spin–orbit coupling is left out, though it is strong in the f shell of Yb."]}, "run_times": {"this_property": ["Our DFT code, r²SCAN single point (13 atoms, 60 k-points): 5 s on 4 vCPUs (Intel Xeon).", "Our DFT code, HSE06 single point with band energies (13 atoms, 32 k-points, bands at 4 k-points): 42 s on 16 vCPUs (AMD EPYC).", "Our DFT code, r²SCAN single point with band energies (13 atoms, 135 k-points, bands at 4 k-points): 11 s on 4 vCPUs (AMD EPYC).", "Our DFT code, r²SCAN DFPT Γ-point phonons, permittivity and Born charges with their ground state (13 atoms, 60 k-points, further k-points of its own for the field's response): 46 s on 4 vCPUs (Intel Xeon 6975P-C).", "pydefect, finite-size charge corrections, 14 runs: 2 to 3 s each on 4 vCPUs, summing to 35 s.", "Its runs, timed or not, include those on the perfect crystal, and any on an element, but not those behind its hull of competing phases."]}}